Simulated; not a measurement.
{"formula": "Y2P", "space_group": "R-3m", "property": "one free layer's structure and bands, and the energy to peel it off the crystal", "method": {"name": "r²SCAN+rVV10", "program": "dft", "known_error": "Layers with moments or a Hubbard U are all but untested against measurement, and in our tests of r²SCAN+rVV10 on others its exfoliation energies lay within the wide scatter of measurements for three crystals and 35% under the one measurement for a fourth, and of gapless layers only graphene has been compared, whose work function it put 0.3 eV too low."}, "notes": ["The layer's values leave out spin–orbit coupling.", "r²SCAN can give a metal moments that the real one lacks, so the layer's may be false, and so may the bands that it has with them.", "The layer was relaxed with about 14 Å of vacuum between its images, keeping its symmetry, and wasn't tested for distortions or unstable vibrations. Its cell is converged to about 0.3% by its stress, with any steps made between relaxations in fixed cells.", "The space group and the ground state are the bulk crystal's, as are the sizes of the errors in the later notes, though their warnings about the method hold for the layer too."], "caution": "Some of these results are doubtful; see the notes after them.", "values": {"exfoliation_energy_meV_per_Å2": 119.9, "exfoliation_energy_meV_per_atom": 530, "layer_band_gap_eV": 0.0, "layer_states_at_fermi_level_per_eV_per_atom": 0.96, "layer_work_function_eV": 3.55, "layer_magnetic_order": "ferromagnetic", "layer_net_moment_μB_per_formula_unit": 2.11, "layer_thickness_between_outermost_nuclei_Å": 3.1, "layer_strain_when_freed_percent": -0.9, "layer_spacing_in_the_crystal_Å": 6.21, "shortest_contact_between_layers_Å": 3.81}, "structure": {"free_layer": {"layer_group_in_its_standard_setting": "p-3m1", "cell": {"a": 3.876, "b": 3.876, "gamma": 120.0}, "columns": ["element", "x", "y", "height_Å", "moment_within_its_sphere_μB"], "atoms": [["Y", 0.3333, 0.6667, -1.552, 0.21], ["Y", 0.6667, 0.3333, 1.552, 0.21], ["P", 0.0, 0.0, 0.0, 0.01]], "relaxed_in": "r²SCAN+rVV10"}, "bulk_crystal": {"cell": {"a": 3.913, "c": 18.639}, "sites": [["Y", "6c", 0, 0, 0.2488], ["P", "3a", 0, 0, 0]], "relaxed_in": "r²SCAN+rVV10", "starting_structure": "a calculated one from the Alexandria database"}}, "ground_state": {"method": "r²SCAN+rVV10", "program": "dft", "energy_above_hull_meV_per_atom": 67, "magnetic_order": "none"}, "notes_on_the_results": {"notes": ["Unlike the crystal, the free layer has moments, from a start with parallel spins, which alone was tried.", "The shortest contact between the crystal's layers is Y–Y, which may be partly a chemical bond, unlike those in the van der Waals crystals of our tests."]}, "run_times": {"this_property": ["r²SCAN+rVV10 single point, 8 runs (3 atoms): from 6 s (196 k-points, cell with vacuum) to 27 s (196 k-points, spin-polarised, cell with vacuum) on 4 vCPUs (Intel Xeon), summing to 2.5 min.", "r²SCAN+rVV10 single point (3 atoms, 2,156 k-points): 16 s on 16 vCPUs (Intel Xeon).", "r²SCAN+rVV10 relaxation in a fixed cell, 3 runs (3 atoms, 196 k-points, spin-polarised, cell with vacuum): from 9 s to 21 s (both of those: 4 steps) on 16 vCPUs (Intel Xeon), summing to 50 s.", "r²SCAN+rVV10 single point with band energies (3 atoms, 196 k-points, bands at 115 k-points, spin-polarised, cell with vacuum): 14 s on 16 vCPUs (Intel Xeon).", "Together these used 31 vCPU-minutes."]}}